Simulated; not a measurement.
{"formula": "K2Zr(BO3)2", "space_group": "R-3m", "property": "point defect", "of": {"defect": "interstitial Zr"}, "method": {"name": "r²SCAN supercell at one k-point, searched from several starting structures in PBEsol, corrected for its size, and set against HSE06's band edges", "program": "VASP 6.6.1, with our DFT code for the band edges and the permittivity, and pydefect 0.10.1 for the correction"}, "notes": ["Charges from +4 to 0 were calculated, in a supercell of 66 atoms whose images lie 10.0 Å apart. There, at one mean-value k-point, away from Γ, VASP relaxed 19 defect structures with PBEsol, and then, with r²SCAN, the best at each charge that the defect held. A relaxation stops, often at its first step in the second functional, once it is predicted to gain under 4 meV more in the first or 8 meV in the second, and that gain is counted. One that runs out of steps may have up to 50 meV left. The size correction (after Kumagai and Oba) uses a static permittivity of 7.7 to 9.7 by axis.", "The remaining notes are on the crystal's structure and ground state.", "The gap in r²SCAN is typically 20 to 30% too narrow, by our tests."], "caution": "Some of these results are doubtful; see the notes after them.", "values": {"host_band_gap_eV": 5.3, "stable_charges": [4, 3, 2, 1, 0], "further_charges_may_be_stable": true, "transition_levels": [{"charges": "+4/+3", "above_valence_band_eV": 1.66, "below_conduction_band_eV": 3.63}, {"charges": "+3/+2", "above_valence_band_eV": 2.58, "below_conduction_band_eV": 2.72}, {"charges": "+2/+1", "above_valence_band_eV": 3.44, "below_conduction_band_eV": 1.86}, {"charges": "+1/0", "above_valence_band_eV": 4.78, "below_conduction_band_eV": 0.52}], "formation_energy_with_fermi_level_at_valence_band_top_eV": {"+4": -4.17, "+3": -2.51, "+2": 0.07, "+1": 3.51, "0": 8.29}, "formation_energy_with_fermi_level_in_mid_gap_eV": 5.37, "growth_for_these_energies": {"favours_the_defect": "most", "chemical_potentials_from_elements_at_0_K_eV": {"Zr": -2.15}, "in_equilibrium_with": ["solid ZrB₂ from the Materials Project", "solid K₄Zr₅O₁₂ from the Materials Project"]}, "opposite_growth": {"chemical_potentials_from_elements_at_0_K_eV": {"Zr": -9.38}, "in_equilibrium_with": ["O₂ gas at 1000 K and 1 bar", "solid KBO₂ from the Materials Project"], "adds_to_formation_energy_eV": 7.24}, "unpaired_electrons": {"+4": 0, "+3": 1, "+2": 0, "+1": 1, "0": null}, "capture_of_a_carrier": {"charge_before": 3, "captures": "electron", "zero_phonon_line_eV": 2.72, "relaxation_energy_eV": 1.02, "mean_phonon_energy_meV": 60, "huang_rhys_factor": null, "classical_barrier_to_nonradiative_capture_eV": 0.71, "emission_peak_if_radiative_eV": 1.7, "emission_width_at_300_K_eV": 0.64}}, "structure": {"cell": {"a": 5.297, "c": 17.456}, "sites": [["K", "6c", 0, 0, 0.21], ["Zr", "3a", 0, 0, 0], ["B", "6c", 0, 0, 0.404], ["O", "18h", 0.15, 0.85, 0.5955]], "relaxed_in": "r²SCAN", "starting_structure": "a measured one from the Crystallography Open Database"}, "ground_state": {"method": "r²SCAN", "program": "our DFT code", "energy_above_hull_meV_per_atom": 0, "magnetic_order": "none"}, "notes_on_the_results": {"notes": ["Aligned by the mean electrostatic potential, HSE06's valence-band top lies 0.81 eV below r²SCAN's, and its conduction-band bottom 0.35 eV above r²SCAN's, whose gap is 4.13 eV with the supercell's settings. Unless it is said below, a deep level stays put while those edges move, so its depth changes by that edge's shift.", "At a charge of +4, it has 7 O at 2.09 to 2.39 Å and 1 B at 2.33 Å, and one K atom has moved 1.2 Å away from it. At a charge of +3, with one unpaired electron and 70% of the atoms' spin on one Zr, it has 6 O at 2.10 to 2.33 Å and 1 B at 2.29 Å, and one K atom has moved 1.1 Å away from it. At a charge of +2, it has 4 O at 1.86 to 2.26 Å, and one B atom has moved 1.1 Å away from it. At a charge of +1, with one unpaired electron and 65% of the atoms' spin on one Zr, it has 7 O at 2.02 to 2.35 Å and 1 B at 2.44 Å, and one B atom has moved 0.9 Å away from it. At a charge of 0, with two unpaired electrons and 62% of the atoms' spin on one Zr, it has 4 O at 2.19 Å and 2 B at 2.38 Å.", "From its element at 0 K, whatever else that would form, it costs 2.14 eV less.", "At a charge of +3 the defect can capture an electron from the conduction-band bottom, which frees 2.72 eV. The atoms then move, by 8.8 amu^½ Å in mass-weighted distance, and give 1.02 eV to phonons, so the emission peaks at 1.70 eV. Of that relaxation, 0.19 eV is the correction for the cell's size, mostly for the ions' polarisation beyond it. The motion and its forces are only those within the cell. By the forces that set off that motion, the phonons' mean energy is 60 meV, and so the Huang–Rhys factor is 17. That makes the band 0.58 eV wide at half its height in the cold, and 0.64 eV at 300 K. The two states' parabolas cross 0.71 eV up, which is the classical barrier to capture without light. Any error in HSE06's gap passes into these energies. Stiff modes rule the phonons' mean energy, and far softer ones the atoms' motion, so that Huang–Rhys factor can't be trusted. The electron is taken from its band's edge, though by this method it first traps itself in this crystal, by 0.34 eV, which would lower the zero-phonon line by as much. In our tests in GaN, this method's emission peaks were 0.15 to 0.9 eV too low.", "Where Zr has a partly filled d or f shell, its levels are less sure, since r²SCAN misplaces such a shell. The spin isn't settled, since with no unpaired electrons the charge of 0 lies only about 0.13 eV higher than with two. No run was made at a negative charge, since the search stops where PBEsol shows no level of the defect's own for more electrons, so such a state isn't ruled out.", "O₂ is taken as no richer than at 1000 K and 1 bar, and all else is at 0 K. With the Fermi level less than 1.04 eV above the valence-band top its energy is below zero, so it would form until it had pushed the Fermi level back.", "The size correction reaches 4.7 eV, so the energy at a charge of +4, +3 and +2 is less sure. Each charge's spin was chosen at a k-point that splits degenerate levels, and in PBEsol unless another came close there, so a higher one may be the true one. Only its likeliest places were calculated, so a lower one may have been missed. Only the nearest neighbours are listed, so longer bonds may be left out. HSE06 often makes so wide a gap too narrow, by a few tenths of an eV or, in the widest, by over 2 eV, so levels may lie further from one edge or both than is given, and one just inside the true gap may be missed. The edges' error also passes into the formation energies of charged states, and of those with a shallow or localised carrier."], "on_the_method": {"known_error": "This sort of defect wasn't checked systematically, but donors' levels deeper than 0.1 eV were 0.4 eV from measured ones on average, and anion vacancies' 0.6 eV; formation energies were 0.5 eV off for Schottky and Frenkel pairs, nearly all in halides, and a like calculation of neutral oxygen vacancies was 0.8 eV off."}}, "run_times": {"this_property": ["Our DFT code, r²SCAN single point (11 atoms, 108 k-points): 6 s on 4 vCPUs (Intel Xeon).", "Our DFT code, HSE06 single point with band energies (11 atoms, 50 k-points, bands at 1 k-point): 9 s on 16 vCPUs (AMD EPYC).", "Our DFT code, r²SCAN single point with band energies (11 atoms, 196 k-points, bands at 4 k-points): 6 s on 4 vCPUs (Intel Xeon).", "Our DFT code, r²SCAN DFPT Γ-point phonons, permittivity and Born charges with their ground state (11 atoms, 108 k-points, further k-points of its own for the field's response): 14 s on 16 vCPUs (Intel Xeon).", "pydefect, finite-size charge corrections, 20 runs: 2 to 3 s each on 4 vCPUs, summing to 44 s.", "Its runs, timed or not, include those on the perfect crystal, and any on an element, but not those behind its hull of competing phases."]}}